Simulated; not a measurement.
{"formula": "LaCrTaO6", "space_group": "P-31c", "property": "a calculation that gave no result", "of": {"calculation": "the phonons' Boltzmann equation", "settings": {"functional": "r2SCAN+U", "temperature": 300, "grain": 100}}, "method": {"name": "the phonons' Boltzmann equation, for the crystal as relaxed in r²SCAN+U (U = 1 eV on Cr)", "program": "dft"}, "notes": ["The remaining notes are on the crystal's structure and ground state.", "r²SCAN+U can choose the wrong magnetic order, or give one to a crystal that really has none."], "caution": "Some of these results are doubtful; see the notes after them.", "structure": {"cell": {"a": 5.148, "c": 10.386}, "sites": [["La", "2b", 0, 0, 0], ["Cr", "2c", "1/3", "2/3", 0.25], ["Ta", "2d", "2/3", "1/3", 0.25], ["O", "12i", 0.0095, 0.3772, 0.1461]], "relaxed_in": "r²SCAN+U (U = 1 eV on Cr)", "starting_structure": "a calculated one from the Open Quantum Materials Database"}, "ground_state": {"method": "r²SCAN+U", "program": "dft", "energy_above_hull_meV_per_atom": 64, "magnetic_order": "ferromagnetic"}, "notes_on_the_results": {"notes": ["Those differ slightly, which adds to the error of any difference between the runs, and can by itself fail a check.", "The conductivity isn't settled, since the fitted force constants miss the harmonic forces by 6.6%, where the limit is 5%. That is a failure of the fit, which in a magnet or a metal can come of the electrons changing their state as the atoms move.", "The remaining notes are on the crystal's structure and ground state.", "In our tests on oxides of tetravalent or pentavalent Cr, so narrow a gap in r²SCAN with a U was typically a quarter of HSE06's. So it may be several times too narrow, though the only one that we could set against measurement was too wide."]}, "run_times": {"this_calculation": ["Drawing of randomly displaced supercells: 2 s on 4 vCPUs (Intel Xeon).", "r²SCAN+U single point, 80 runs (spin-polarised): from 37 s (54 atoms, 2×2×2 k-mesh) to 8.1 min (90 atoms, 8 k-points) on 16 vCPUs (AMD EPYC), summing to 4.1 h.", "r²SCAN+U single point (54 atoms, 2×2×2 k-mesh, spin-polarised): 15 min on 16 vCPUs (AMD EPYC).", "r²SCAN+U single point (90 atoms, 8 k-points, spin-polarised): 41 min on 32 vCPUs (AMD EPYC).", "r²SCAN+U single point, with its SCF unconverged (90 atoms, 8 k-points, spin-polarised): 15 min on 16 vCPUs (AMD EPYC).", "PBEsol+U single point, 9 runs (18 atoms, spin-polarised): from 5 s (32 k-points, light settings) to 22 s (48 k-points) on 4 vCPUs (AMD EPYC), summing to 2.0 min.", "PBEsol+U search for the lowest filling of the orbitals, 2 runs (18 atoms, 12 k-points, spin-polarised, light settings): 8 to 33 s each on 4 vCPUs (AMD EPYC).", "PBEsol+U relaxation (18 atoms, 108 k-points, spin-polarised, 5 steps): 15 s on 16 vCPUs (AMD EPYC).", "PBEsol+U single point with band energies, 2 runs (18 atoms, 256 k-points, spin-polarised): 15 s (bands at 27 k-points) and 18 s (bands at 73 k-points) on 16 vCPUs (AMD EPYC).", "PBEsol+U DFPT permittivity and Born charges with their ground state (18 atoms, 256 k-points, 256-point k-mesh for the field's response in a reduced basis, spin-polarised): 5.7 min on 16 vCPUs (AMD EPYC).", "phono3py, harmonic phonons, after a fit of force constants to given forces (18 atoms, 405 q-points): 70 s on 16 vCPUs (AMD EPYC).", "Together these used 97 vCPU-hours."]}}